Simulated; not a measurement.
{"case": "In in place of Al or Ga at the interface of Al₀.₅Ga₀.₅As on GaAs(001)", "method": "The results below are calculated by density functional theory, and not measured. Each follows the name of its functional. The learned potential PET-MAD relaxed 94 starting structures. From its lowest, r²SCAN in our DFT code (PAW, 500 eV, Gaussian smearing of 0.1 eV) relaxed 8 to 0.02 eV/Å on a shifted 3×3 k-mesh, and gave the listed sites' values on 5×5. The cell keeps the clean superlattice's size. HSE06, also in our DFT code, ran on the whole cell at r²SCAN's structures. Its value is its difference from r²SCAN on 2×2, added to r²SCAN's. Taking that on 2×2 with another shift instead moves the energies and shifts that are given by up to 0.01 eV. Band edges are the bulk crystal's in the same functional, placed in the cell by the potential at its atoms. For the lower density, only each region's lowest site, and any undistorted rival of a distorted one, were relaxed again by r²SCAN in a wider cell, with spin where they had it and values on 3×3. The meshes leave a change of under about 0.03 eV between the densities unresolved. A site has spin only where a moment is given. Nothing has spin–orbit coupling.", "check_against_measurements": "Eight partition energies, of B, P and As between Si or Ge and SiGe and of Be and Zn at junctions on GaAs and InP, were compared with values worked out from measured concentrations, after scaling to the measured alloy where that differed. r²SCAN had the preferred side right in all eight and missed them by 0.05 eV (root mean square), and HSE06 by 0.07 eV, against 0.12 eV for guessing no preference. Arsenic was tested only against Ge, and the values on Si are means over two ordered alloys, of which that with 25% Ge gave P no preference. No measurement tested the segregation energies to the interface itself, the shifts, the offsets, any interstitial, any other dopant or host, or any other sort of junction.", "numerical_checks": "In 13 cases at such junctions, r²SCAN single points in VASP came within 0.02 eV of our DFT code's for one segregation energy each and any shift, and a finer k-mesh moved those by up to 0.02 eV. A longer search found no lower site for that energy. In eight more, with Li, Na, Cu, Br, Tl, Pb, Sc and Cd, r²SCAN in VASP came within 0.03 eV.", "limits": "This is one ordered interface at 0 K, with one dopant atom in each cell. It has no steps, dislocations, vacancies, clusters or second phases, which can dominate a real sample, and nothing tests whether so much of the dopant would dissolve.", "interface": "Calculated figures here are r²SCAN's, unless another method is named. The cell is a coherent (001) superlattice of 28 Å of GaAs and 28 Å of Al₀.₅Ga₀.₅As, in the zinc-blende structure, at r²SCAN's lattice constant of GaAs (a = 5.667 Å). The Al₀.₅Ga₀.₅As is compressed by 0.1% in the plane. The Al₀.₅Ga₀.₅As is an ordered stand-in for the random alloy, in which every As has two Al and two Ga neighbours. Its cations have the CuAu order, along an axis in the interface's plane. The two crystals share a plane of As at each interface, which is counted with the crystal below it. The atoms and the period were relaxed in r²SCAN from the ideal lattice's sites. No intermixed or stepped interface was tried, and there are no dislocations.", "definitions": "The segregation energy is that of the cell with In on the lowest site found at the interface, less that with it on the lowest found in one side's interior, both in place of Al or Ga. It is negative where the dopant prefers the interface, which reaches from about 4.5 Å under the boundary to 3.6 Å over it. The boundary is the height at which GaAs, below, meets Al₀.₅Ga₀.₅As. The energies in sites count from that lowest site at the interface. Every cell is neutral and has one dopant, so in an interior too the dopants form a sheet. Its carriers can pass to the other side, 1 to 2 nm away, so that reference isn't a bulk crystal's at a set Fermi level. The shift is the rise that the dopant gives to the bands of Al₀.₅Ga₀.₅As against those of GaAs, from the electrostatic potential at each side's deep atoms, followed along its slope to the boundary. Only one of the cell's two interfaces is doped. An offset is the edge of Al₀.₅Ga₀.₅As less that of GaAs. Sites that replace different atoms are compared at the chemical potentials that the crystals GaAs and AlGaAs₂ set. It wasn't tried in place of As or as an interstitial, where it may lie lower.", "dopant_density_in_1e14_per_cm2": 1.56, "segregation_energy_eV": {"from the interior of GaAs": {"r2SCAN": -0.05, "HSE06": -0.04}, "from the interior of Al₀.₅Ga₀.₅As": {"r2SCAN": 0.02, "HSE06": 0.02}}, "band_offset_shift_eV": {"r2SCAN": 0.0, "HSE06": 0.0}, "lowest_site_at_the_interface": {"relaxed_in": "r2SCAN", "place": "the first atomic layer of Al₀.₅Ga₀.₅As", "sort": "in place of Ga", "height_over_the_boundary_A": 1.4, "neighbours": "4 As at 2.59 Å", "replaces_atom": 83}, "partition_energy_eV": {"inside Al₀.₅Ga₀.₅As less inside GaAs": {"r2SCAN": -0.07, "HSE06": -0.06}}, "band_offsets_eV": {"r2SCAN": {"clean": {"valence": -0.25, "conduction": 0.26}, "doped": {"valence": -0.25, "conduction": 0.26}}, "HSE06": {"clean": {"valence": -0.25, "conduction": 0.24}, "doped": {"valence": -0.25, "conduction": 0.24}}}, "at_a_lower_density_in_r2SCAN": {"dopant_density_in_1e14_per_cm2": 0.78, "segregation_energy_eV": {"from the interior of GaAs": -0.05, "from the interior of Al₀.₅Ga₀.₅As": 0.02}, "band_offset_shift_eV": 0.0, "neighbours_at_the_interface": "4 As at 2.60 Å"}, "sites": [{"relaxed_in": "r2SCAN", "place": "the interior of GaAs", "sort": "in place of Ga", "height_over_the_boundary_A": -15.6, "neighbours": "4 As at 2.59 Å", "replaces_atom": 33, "counts_as_the_interface": false, "energy_eV": {"r2SCAN": 0.05, "HSE06": 0.04}}, {"relaxed_in": "r2SCAN", "place": "the eighth atomic layer of GaAs", "sort": "in place of Ga", "height_over_the_boundary_A": -9.9, "neighbours": "4 As at 2.58 to 2.59 Å", "replaces_atom": 49, "counts_as_the_interface": false, "energy_eV": {"r2SCAN": 0.05}}, {"relaxed_in": "r2SCAN", "place": "the fourth atomic layer of GaAs", "sort": "in place of Ga", "height_over_the_boundary_A": -4.3, "neighbours": "4 As at 2.58 Å", "replaces_atom": 65, "counts_as_the_interface": true, "energy_eV": {"r2SCAN": 0.05}, "band_offset_shift_eV": {"r2SCAN": 0.0}}, {"relaxed_in": "r2SCAN", "place": "the second atomic layer of GaAs", "sort": "in place of Ga", "height_over_the_boundary_A": -1.4, "neighbours": "4 As at 2.59 Å", "replaces_atom": 75, "counts_as_the_interface": true, "energy_eV": {"r2SCAN": 0.03, "HSE06": 0.03}, "band_offset_shift_eV": {"r2SCAN": 0.01, "HSE06": 0.01}}, {"relaxed_in": "r2SCAN", "place": "the first atomic layer of Al₀.₅Ga₀.₅As", "sort": "in place of Al", "height_over_the_boundary_A": 1.4, "neighbours": "4 As at 2.59 Å", "replaces_atom": 81, "counts_as_the_interface": true, "energy_eV": {"r2SCAN": 0.04}, "band_offset_shift_eV": {"r2SCAN": 0.01}}, {"relaxed_in": "r2SCAN", "place": "the first atomic layer of Al₀.₅Ga₀.₅As", "sort": "in place of Ga", "height_over_the_boundary_A": 1.4, "neighbours": "4 As at 2.59 Å", "replaces_atom": 83, "counts_as_the_interface": true, "energy_eV": {"r2SCAN": 0.0, "HSE06": 0.0}, "band_offset_shift_eV": {"r2SCAN": 0.0, "HSE06": 0.0}}, {"relaxed_in": "r2SCAN", "place": "the interior of Al₀.₅Ga₀.₅As", "sort": "in place of Ga", "height_over_the_boundary_A": 12.8, "neighbours": "4 As at 2.59 Å", "replaces_atom": 115, "counts_as_the_interface": false, "energy_eV": {"r2SCAN": -0.02, "HSE06": -0.02}}, {"relaxed_in": "r2SCAN", "place": "the interior of Al₀.₅Ga₀.₅As", "sort": "in place of Al", "height_over_the_boundary_A": 12.8, "neighbours": "4 As at 2.59 Å", "replaces_atom": 113, "counts_as_the_interface": false, "energy_eV": {"r2SCAN": 0.03}}], "change_in_an_electrons_potential_energy": {"about": "In r²SCAN, with the dopant on that lowest site: the median over the other atoms in slices of 4 Å, against the deep atoms of GaAs.", "height_over_the_boundary_A": [-26, -22, -18, -14, -10, -6, -1, 2, 6, 10, 14, 18, 22, 26, 28], "eV": [0.0, 0.0, 0.0, 0.0, 0.0, 0.0, -0.01, 0.0, -0.01, 0.0, 0.0, 0.0, 0.0, 0.0, 0.0]}, "structures": {"about": "Cartesian positions in Å, both relaxed in r²SCAN. The doped one has the lowest site at the interface, and began from PET-MAD's relaxed structure. Atoms count from 1.", "cell": [[8.0147, 0.0, 0.0], [0.0, 8.0147, 0.0], [0.0, 0.0, 56.7324]], "boundary_z": 27.62, "clean": ["Ga 0.001 0.000 0.704", "Ga 4.008 4.008 0.704", "Ga 4.007 0.001 0.701", "Ga 0.001 4.008 0.701", "As 2.005 0.001 2.119", "As 6.013 4.009 2.119", "As 6.011 -0.002 2.119", "As 2.004 4.005 2.119", "Ga 2.004 2.003 3.536", "Ga 6.013 6.011 3.536", "Ga 2.005 6.011 3.534", "Ga 6.011 2.003 3.533", "As 4.008 2.004 4.951", "As 0.002 6.010 4.951", "As 4.009 6.010 4.951", "As 0.000 2.002 4.951", "Ga 0.001 -0.001 6.368", "Ga 4.008 4.007 6.368", "Ga 4.008 0.000 6.367", "Ga 0.001 4.006 6.367", "As 2.005 0.000 7.784", "As 6.012 4.008 7.785", "As 6.012 0.000 7.784", "As 2.005 4.006 7.784", "Ga 2.004 2.003 9.201", "Ga 6.012 6.011 9.202", "Ga 2.005 6.011 9.200", "Ga 6.010 2.004 9.200", "As 4.008 2.005 10.618", "As 0.001 6.011 10.617", "As 4.008 6.012 10.618", "As -0.001 2.004 10.617", "Ga -0.001 0.000 12.034", "Ga 4.007 4.008 12.035", "Ga 4.006 0.001 12.034", "Ga 0.000 4.008 12.034", "As 2.003 0.002 13.451", "As 6.010 4.010 13.451", "As 6.010 0.003 13.450", "As 2.003 4.009 13.451", "Ga 2.001 2.006 14.867", "Ga 6.009 6.014 14.867", "Ga 2.002 6.013 14.868", "Ga 6.008 2.006 14.867", "As 4.005 2.007 16.284", "As -0.002 6.013 16.284", "As 4.006 6.014 16.284", "As -0.003 2.006 16.284", "Ga -0.002 0.002 17.700", "Ga 4.005 4.010 17.701", "Ga 4.004 0.003 17.701", "Ga -0.003 4.010 17.700", "As 2.000 0.003 19.118", "As 6.008 4.011 19.118", "As 6.008 0.004 19.117", "As 2.000 4.010 19.117", "Ga 2.001 2.007 20.535", "Ga 6.008 6.015 20.534", "Ga 2.001 6.014 20.534", "Ga 6.008 2.007 20.534", "As 4.004 2.006 21.951", "As -0.003 6.013 21.950", "As 4.004 6.014 21.951", "As -0.003 2.007 21.951", "Ga -0.002 0.002 23.366", "Ga 4.005 4.010 23.366", "Ga 4.005 0.002 23.368", "Ga -0.003 4.010 23.368", "As 2.000 0.000 24.783", "As 6.007 4.008 24.783", "As 6.011 0.001 24.783", "As 2.003 4.008 24.783", "Ga 2.004 2.004 26.198", "Ga 6.011 6.012 26.198", "Ga 2.004 6.011 26.201", "Ga 6.012 2.004 26.201", "As 4.006 2.003 27.619", "As -0.002 6.011 27.619", "As 4.009 6.009 27.619", "As 0.003 2.003 27.619", "Al 0.002 -0.001 29.036", "Al 4.009 4.006 29.037", "Ga 4.009 -0.001 29.037", "Ga 0.001 4.007 29.036", "As 2.002 -0.002 30.456", "As 6.010 4.006 30.456", "As 6.015 -0.003 30.457", "As 2.007 4.004 30.457", "Al 2.006 2.000 31.876", "Al 6.012 6.009 31.876", "Ga 2.005 6.008 31.878", "Ga 6.013 2.002 31.878", "As 4.007 2.003 33.297", "As -0.002 6.010 33.297", "As 4.012 6.006 33.297", "As 0.006 1.998 33.297", "Al 0.002 -0.003 34.717", "Al 4.009 4.004 34.717", "Ga 4.010 -0.003 34.718", "Ga 0.001 4.005 34.717", "As 2.003 -0.001 36.137", "As 6.010 4.007 36.137", "As 6.016 -0.005 36.137", "As 2.008 4.002 36.137", "Al 2.005 2.001 37.557", "Al 6.012 6.008 37.557", "Ga 2.005 6.008 37.557", "Ga 6.012 2.001 37.558", "As 4.006 2.004 38.977", "As -0.002 6.011 38.977", "As 4.011 6.006 38.978", "As 0.004 1.999 38.977", "Al 0.000 -0.002 40.397", "Al 4.007 4.005 40.398", "Ga 4.007 -0.002 40.398", "Ga 0.000 4.005 40.397", "As 2.001 0.001 41.818", "As 6.008 4.009 41.818", "As 6.013 -0.004 41.818", "As 2.006 4.003 41.817", "Al 2.002 2.002 43.238", "Al 6.010 6.010 43.238", "Ga 2.002 6.010 43.238", "Ga 6.010 2.003 43.238", "As 4.003 2.006 44.658", "As -0.004 6.013 44.658", "As 4.008 6.008 44.658", "As 0.001 2.001 44.658", "Al -0.003 0.000 46.078", "Al 4.004 4.007 46.078", "Ga 4.004 0.000 46.078", "Ga -0.003 4.007 46.078", "As 1.998 0.004 47.498", "As 6.005 4.011 47.498", "As 6.011 -0.001 47.498", "As 2.003 4.006 47.498", "Al 2.001 2.005 48.918", "Al 6.008 6.012 48.918", "Ga 2.001 6.012 48.918", "Ga 6.008 2.005 48.918", "As 4.002 2.008 50.338", "As -0.005 6.015 50.338", "As 4.007 6.010 50.338", "As 0.000 2.002 50.338", "Al -0.002 0.001 51.759", "Al 4.005 4.009 51.759", "Ga 4.006 0.002 51.757", "Ga -0.002 4.008 51.757", "As 2.001 0.003 53.178", "As 6.008 4.012 53.178", "As 6.010 0.000 53.179", "As 2.003 4.006 53.179", "Al 2.003 2.005 54.598", "Al 6.010 6.013 54.598", "Ga 2.003 6.012 54.599", "Ga 6.010 2.006 54.599", "As 4.005 2.007 56.016", "As -0.002 6.013 56.016", "As 4.008 6.010 56.016", "As 0.000 2.003 56.016"], "doped": ["Ga -0.005 -0.001 0.693", "Ga 4.003 4.007 0.693", "Ga 4.003 -0.001 0.691", "Ga -0.005 4.007 0.691", "As 2.000 0.001 2.106", "As 6.007 4.008 2.106", "As 6.006 -0.002 2.106", "As 1.999 4.005 2.106", "Ga 1.999 2.003 3.521", "Ga 6.007 6.010 3.521", "Ga 1.999 6.010 3.519", "Ga 6.007 2.003 3.519", "As 4.003 2.003 4.934", "As -0.004 6.010 4.934", "As 4.002 6.010 4.934", "As -0.005 2.003 4.934", "Ga -0.004 -0.001 6.348", "Ga 4.003 4.006 6.348", "Ga 4.003 -0.001 6.348", "Ga -0.004 4.006 6.348", "As 1.999 -0.001 7.762", "As 6.007 4.006 7.763", "As 6.006 -0.001 7.762", "As 1.999 4.006 7.763", "Ga 2.000 2.002 9.177", "Ga 6.006 6.010 9.177", "Ga 2.000 6.010 9.177", "Ga 6.006 2.002 9.177", "As 4.003 2.002 10.592", "As -0.004 6.010 10.591", "As 4.003 6.010 10.592", "As -0.004 2.002 10.591", "Ga -0.004 -0.001 12.005", "Ga 4.003 4.006 12.005", "Ga 4.003 -0.001 12.006", "Ga -0.004 4.006 12.004", "As 1.999 -0.001 13.421", "As 6.008 4.006 13.419", "As 6.007 -0.001 13.421", "As 1.999 4.006 13.419", "Ga 1.998 2.003 14.834", "Ga 6.008 6.009 14.834", "Ga 1.998 6.009 14.834", "Ga 6.008 2.003 14.834", "As 4.003 2.004 16.246", "As -0.004 6.009 16.250", "As 4.003 6.008 16.246", "As -0.004 2.004 16.250", "Ga -0.004 -0.001 17.663", "Ga 4.003 4.006 17.664", "Ga 4.003 -0.001 17.655", "Ga -0.004 4.006 17.667", "As 2.004 -0.001 19.072", "As 6.005 4.006 19.081", "As 6.003 -0.001 19.072", "As 2.002 4.006 19.081", "Ga 2.004 1.998 20.490", "Ga 6.002 6.014 20.491", "Ga 2.004 6.014 20.491", "Ga 6.002 1.998 20.491", "As 4.003 1.999 21.914", "As -0.004 6.020 21.895", "As 4.003 6.013 21.914", "As -0.004 1.992 21.895", "Ga -0.004 -0.001 23.328", "Ga 4.003 4.006 23.327", "Ga 4.003 -0.001 23.338", "Ga -0.004 4.006 23.283", "As 1.994 -0.002 24.753", "As 6.030 4.006 24.713", "As 6.012 -0.001 24.753", "As 1.977 4.007 24.713", "Ga 1.978 2.021 26.146", "Ga 6.028 5.991 26.146", "Ga 1.978 5.991 26.149", "Ga 6.029 2.021 26.149", "As 4.002 2.096 27.514", "As -0.006 6.011 27.605", "As 4.005 5.916 27.515", "As -0.002 2.002 27.606", "Al -0.004 -0.001 29.038", "Al 4.003 4.006 29.021", "In 4.003 -0.001 29.034", "Ga -0.005 4.007 29.030", "As 1.901 -0.001 30.551", "As 6.003 4.008 30.457", "As 6.104 0.000 30.551", "As 2.002 4.005 30.456", "Al 1.982 2.023 31.914", "Al 6.023 5.990 31.914", "Ga 1.979 5.987 31.919", "Ga 6.027 2.026 31.919", "As 4.001 2.009 33.314", "As -0.010 5.988 33.354", "As 4.005 6.004 33.314", "As 0.001 2.025 33.354", "Al -0.005 -0.001 34.743", "Al 4.003 4.007 34.742", "Ga 4.003 0.000 34.734", "Ga -0.005 4.007 34.788", "As 1.999 0.002 36.159", "As 5.993 4.009 36.178", "As 6.006 -0.003 36.159", "As 2.012 4.005 36.178", "Al 2.003 1.999 37.586", "Al 6.002 6.015 37.586", "Ga 2.004 6.015 37.586", "Ga 6.001 1.998 37.586", "As 4.000 2.001 39.008", "As -0.007 6.015 38.999", "As 4.005 6.012 39.008", "As -0.003 1.999 38.999", "Al -0.005 -0.001 40.419", "Al 4.002 4.007 40.420", "Ga 4.002 0.000 40.427", "Ga -0.005 4.007 40.416", "As 1.994 0.002 41.840", "As 6.005 4.009 41.836", "As 6.010 -0.003 41.840", "As 2.000 4.005 41.836", "Al 1.998 2.004 43.255", "Al 6.007 6.010 43.255", "Ga 1.998 6.010 43.255", "Ga 6.007 2.004 43.255", "As 4.000 2.006 44.671", "As -0.007 6.012 44.673", "As 4.005 6.008 44.671", "As -0.002 2.002 44.673", "Al -0.005 0.000 46.089", "Al 4.003 4.007 46.089", "Ga 4.003 0.000 46.088", "Ga -0.005 4.007 46.091", "As 1.997 0.002 47.506", "As 6.004 4.009 47.507", "As 6.008 -0.003 47.506", "As 2.001 4.005 47.507", "Al 1.999 2.003 48.924", "Al 6.006 6.011 48.924", "Ga 1.999 6.011 48.924", "Ga 6.006 2.003 48.924", "As 4.000 2.006 50.341", "As -0.007 6.014 50.341", "As 4.005 6.008 50.341", "As -0.003 2.000 50.341", "Al -0.005 0.000 51.760", "Al 4.003 4.007 51.760", "Ga 4.003 0.000 51.757", "Ga -0.005 4.007 51.757", "As 1.998 0.002 53.176", "As 6.006 4.009 53.176", "As 6.007 -0.003 53.176", "As 2.000 4.005 53.176", "Al 1.999 2.003 54.593", "Al 6.006 6.010 54.593", "Ga 1.999 6.010 54.593", "Ga 6.006 2.003 54.593", "As 4.002 2.005 56.008", "As -0.005 6.012 56.008", "As 4.003 6.009 56.008", "As -0.004 2.001 56.008"]}, "run_times": ["r²SCAN relaxation in our DFT code, 9 runs (160 atoms): 239 to 465 s each on 16 vCPUs (AMD EPYC).", "search of the dopant's sites with the learned potential PET-MAD (160 atoms): 138 s on 16 vCPUs (Intel Xeon).", "r²SCAN single point in our DFT code, 12 runs (2 to 160 atoms): 5 to 137 s each on 16 vCPUs (AMD EPYC).", "r²SCAN single point in our DFT code, 13 runs (160 to 320 atoms): 179 to 469 s each on 32 vCPUs (AMD EPYC).", "HSE06 single point in our DFT code, 10 runs (160 atoms): 176 to 219 s each on 32 vCPUs (AMD EPYC).", "r²SCAN relaxation in our DFT code, 4 runs (320 atoms): 195 to 414 s each on 32 vCPUs (AMD EPYC).", "r²SCAN band edges of a bulk crystal in our DFT code, 4 runs (2 to 8 atoms): 2 to 16 s each on 16 vCPUs (AMD EPYC).", "HSE06 band edges of a bulk crystal in our DFT code, 2 runs (2 to 8 atoms): 8 to 33 s each on 16 vCPUs (AMD EPYC)."]}